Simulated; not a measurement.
{"formula": "K2MoOS3", "space_group": "Pnma", "property": "orbital make-up of the electronic states", "method": {"name": "r²SCAN+rVV10, with Löwdin's projections of the states", "program": "our DFT code", "known_error": "In our tests on 61 crystals, our DFT code and VASP agreed within 0.05 eV on a centre and 1 point on a share nine times in ten, but another choice of orbitals often changes a share by 10 to 60% of itself, and typically moves a centre by 0.1 eV, or by 0.3 for an early metal's d and 0.7 for a metal's p."}, "notes": ["Our DFT code projects the states on free atoms' orbitals, made orthogonal by Löwdin's method, and our own script averages over energy, so counts and shares are approximate.", "A shell's centre is the mean energy of the middle 80% of its filled states, over all its element's atoms, and its marks are the means around their 10% and 90% points. Its count includes its share of the bonds, so a formally empty shell has one too.", "What a shell has below the lowest energy that is counted, as in the 2s bands of N, O and F, is left out, so its count can be short.", "Energies are from the valence-band top, and states are counted down to −12 eV, or −17 for K 3p. A shell may have gaps between its marks, so its centre is a mean and needn't be a level. Weight in a distant band can pull a mark far out, and the centre too.", "The shares of the highest filled and the lowest empty state are means over any states that are degenerate with them. Those within 0.3 eV can differ, since a flatter band nearby can outweigh that state.", "The rest of the states lies in shells that aren't named, such as most elements' outer s, or in no orbital, as between the atoms. Most metals' empty p shells aren't projected on, so their neighbours' counts and shares take in part of that weight.", "The remaining notes are on the crystal's structure and ground state.", "The gap in r²SCAN+rVV10 is typically 20 to 30% too narrow, by our tests."], "values": {"filled_shells": {"K 3p": {"electrons_per_atom": 6.0, "centre_eV": -12.67, "lower_mark_eV": -12.9, "upper_mark_eV": -12.3}, "Mo 4d": {"electrons_per_atom": 4.5, "centre_eV": -3.57, "lower_mark_eV": -7.0, "upper_mark_eV": -2.3}, "O 2p": {"electrons_per_atom": 4.7, "centre_eV": -3.45, "lower_mark_eV": -4.4, "upper_mark_eV": -1.2}, "S 3p": {"electrons_per_atom": 4.7, "centre_eV": -1.66, "lower_mark_eV": -3.2, "upper_mark_eV": -0.4}}, "shares_within_0.3_eV_of_the_valence_band_top_percent": {"S 3p": 94, "O 2p": 3, "Mo 4d": 1, "the rest": 2}, "shares_within_0.3_eV_of_the_conduction_band_bottom_percent": {"Mo 4d": 53, "S 3p": 30, "O 2p": 6, "the rest": 11}, "shares_of_the_highest_filled_state_percent": {"S 3p": 95, "O 2p": 4, "Mo 4d": 1, "the rest": 1}, "shares_of_the_lowest_empty_state_percent": {"Mo 4d": 56, "S 3p": 25, "O 2p": 6, "the rest": 14}}, "structure": {"cell": {"a": 9.014, "b": 6.993, "c": 11.16}, "sites": [["K", "4c", 0.049, 0.25, 0.1912], ["K", "4c", 0.3431, 0.25, 0.8729], ["Mo", "4c", 0.2611, 0.25, 0.5443], ["O", "4c", 0.2454, 0.25, 0.3893], ["S", "4c", 0.4958, 0.25, 0.5986], ["S", "8d", 0.1523, 0.5028, 0.6217]], "relaxed_in": "r²SCAN+rVV10", "starting_structure": "a calculated one from the Open Quantum Materials Database"}, "ground_state": {"method": "r²SCAN+rVV10", "program": "our DFT code", "energy_above_hull_meV_per_atom": 11, "magnetic_order": "none"}, "notes_on_the_results": {"notes": ["The highest energy at which K 3p holds most of the states is −12.49 eV, and the next band begins 0.45 eV above that."]}, "run_times": {"this_property": ["Our DFT code, r²SCAN+rVV10 single point with density of states (28 atoms, 36 k-points, 240-point k-mesh for the density of states): 89 s on 16 vCPUs (Intel Xeon)."]}}